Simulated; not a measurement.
{"formula": "MgWO4", "space_group": "P2/c", "property": "point defect", "of": {"defect": "Cl on O's site", "site": ["O", "4g", 0.284, 0.3926, 0.0633]}, "method": {"name": "HSE06 supercell at one k-point, with the atoms held where r²SCAN left them after a search in PBEsol, and corrected for its size", "program": "VASP 6.6.1, with our DFT code for the band gap and the permittivities, and pydefect 0.10.1 for the correction", "known_error": "Twenty donors' levels were 0.13 eV from measured ones on average, but the eight deeper than 0.1 eV were 0.3 off and the worst 1.2."}, "notes": ["Charges from +1 to −1 were calculated, in a supercell of 96 atoms whose images lie 11.0 Å apart. There, at one mean-value k-point, away from Γ, VASP relaxed nine defect structures with PBEsol, and then, with r²SCAN, the best at each charge that the defect held. A relaxation stops, often at its first step in the second functional, once it is predicted to gain under 4 meV more in the first or 8 meV in the second, and that gain is counted. One that runs out of steps may have up to 50 meV left. The size correction (after Kumagai and Oba) uses a static permittivity of 10.9 to 18.2 by axis. Of two sites it is on the one that is lowest at a charge of +1, by 0.16 eV in PBEsol. Its other charges were started only there, and on another site its levels may differ.", "Only the nearest neighbours are listed, so longer bonds may be left out.", "In such a compound of W, HSE06's gap may be too wide as well as too narrow, and the levels' depths err with it.", "The remaining notes are on the crystal's structure and ground state.", "In a wide-gap oxide of Ti, V, Nb, Ta, Mo or W, the gap in r²SCAN is typically 0 to 15% below the measured edge of absorption, by our tests."], "caution": "Some of these results are doubtful; see the notes after them.", "structure": {"cell": {"a": 4.685, "b": 5.687, "c": 4.923, "beta": 90.5}, "sites": [["Mg", "2e", 0, 0.1713, 0.25], ["W", "2f", 0.5, 0.6827, 0.25], ["O", "4g", 0.243, 0.1229, 0.5995], ["O", "4g", 0.284, 0.3926, 0.0633]], "relaxed_in": "r²SCAN", "starting_structure": "a measured one from the Crystallography Open Database"}, "values": {"host_band_gap_eV": 4.85, "stable_charges": [1, 0], "further_charges_may_be_stable": true, "transition_levels": [{"charges": "+1/0", "above_valence_band_eV": 4.0, "below_conduction_band_eV": 0.85}]}, "ground_state": {"method": "r²SCAN", "program": "our DFT code", "energy_above_hull_meV_per_atom": 0, "magnetic_order": "none"}, "notes_on_the_results": {"notes": ["VASP then ran HSE06 on three of the defect's structures and on the perfect cell, with the atoms held. Those are the states that were stable in r²SCAN or might become so, and the hybrid hasn't tested any other charge. The valence-band top is the perfect cell's highest level, moved by r²SCAN's step from its k-point to the true top, and the gap of 4.8 eV is HSE06's by our DFT code. These values leave out spin–orbit coupling, which narrows the ground state's gap by 0.02 eV.", "As the Fermi level rises through the gap, the defect's charge goes from +1 to 0. (+1/0) lies 4.00 eV above the valence-band top and 0.85 eV below the conduction-band bottom. No negative state was found to be stable in the gap (but no starting structure put a second electron into the first one's distortion).", "Counting from the valence-band top, the study from r²SCAN's energies, in the same gap, has (+1/0) at 3.74 eV. That study's energy at a charge of 0 isn't plain r²SCAN's, whose self-interaction tends to spread a carrier. The trapped electron's energy is taken from its orbital, as calculated in the same structure without that carrier.", "At a charge of +1, it has 1 Mg at 2.29 Å, 2 W at 2.38 to 2.49 Å and 2 O at 2.70 Å, where O had 2 W at 1.90 to 2.14 Å, 1 Mg at 2.05 Å and 1 O at 2.45 Å, and lies 0.4 Å off the site. At a charge of 0, with one unpaired electron and 79% of the atoms' spin on one W, it has 1 Mg at 2.25 Å, 2 W at 2.40 to 2.47 Å and 1 O at 2.72 Å, where O had 2 W at 1.90 to 2.14 Å, 1 Mg at 2.05 Å and 1 O at 2.45 Å, and lies 0.4 Å off the site.", "With self-interaction taken out, the study in r²SCAN traps an electron 1.10 eV from the conduction-band bottom, at a charge of 0. Methods can differ by half an eV or more on such a carrier, even on one structure.", "At a charge of −1 the extra electrons spread widely from each of the search's usual starting structures that settled in PBEsol, whose conduction band lies too low. A DX centre isn't ruled out.", "The remaining notes are on the crystal's structure and ground state.", "Only estimates put some other structures of this formula higher, so one may still be lower. They rest partly on a stored DFT result in our DFT code's r²SCAN, and partly on a structure that a learned potential relaxed, and DFT didn't."]}, "run_times": {"this_property": ["Our DFT code, r²SCAN single point (12 atoms, 72 k-points): 5 s on 4 vCPUs (AMD EPYC).", "Our DFT code, HSE06 single point with band energies (12 atoms, 48 k-points, bands at 4 k-points): 36 s on 16 vCPUs (AMD EPYC).", "Our DFT code, r²SCAN single point with band energies (12 atoms, 160 k-points, bands at 4 k-points): 8 s on 4 vCPUs (AMD EPYC).", "Our DFT code, r²SCAN DFPT Γ-point phonons, permittivity and Born charges with their ground state (12 atoms, 72 k-points, further k-points of its own for the field's response): 18 s on 16 vCPUs (AMD EPYC).", "pydefect, finite-size charge corrections, 17 runs: 2 to 3 s each on 4 vCPUs, summing to 44 s.", "Its runs, timed or not, include those on the perfect crystal, and the semilocal search for the defect's structures."]}}